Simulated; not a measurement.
{"formula": "DyNbO4", "space_group": "I4_1/a", "property": "point defect", "of": {"defect": "F on O's site"}, "method": {"name": "HSE06 supercell at one k-point, with the atoms held where r²SCAN left them after a search in PBEsol, and corrected for its size", "program": "VASP 6.6.1, with our DFT code for the band gap and the permittivities, and pydefect 0.10.1 for the correction"}, "notes": ["Charges from +1 to −1 were calculated, in a supercell of 60 atoms whose images lie 9.9 Å apart. There, at one mean-value k-point, away from Γ, VASP relaxed eleven defect structures with PBEsol, and then, with r²SCAN, the best at each charge that the defect held. A relaxation stops, often at its first step in the second functional, once it is predicted to gain under 4 meV more in the first or 8 meV in the second, and that gain is counted. One that runs out of steps may have up to 50 meV left. The size correction (after Kumagai and Oba) uses a static permittivity of 14 to 21 by axis.", "Only the nearest neighbours are listed, so longer bonds may be left out.", "In such a compound of Nb, HSE06's gap may be too wide as well as too narrow, and the levels' depths err with it.", "The remaining notes are on the crystal's structure and ground state.", "Dy is calculated as trivalent, with its 4f electrons held in the core, so their moment and levels are left out. Its PAW file is pslibrary's, regenerated with an added f projector that was set by agreement with VASP.", "The gap in r²SCAN is usually too narrow, but the 4f levels that are left out, above all Pr's and Tb's, can really lie inside a wide gap, and make the real one narrower still."], "caution": "Some of these results are doubtful; see the notes after them.", "structure": {"origin_choice": 2, "cell": {"a": 5.191, "c": 10.965}, "sites": [["Dy", "4a", 0, 0.25, 0.125], ["Nb", "4b", 0, 0.25, 0.625], ["O", "16f", 0.1778, 0.0003, 0.2852]], "relaxed_in": "r²SCAN", "starting_structure": "a calculated one from the Materials Project"}, "values": {"host_band_gap_eV": 5.46, "stable_charges": [1, 0], "transition_levels": [{"charges": "+1/0", "above_valence_band_eV": 3.98, "below_conduction_band_eV": 1.48}]}, "ground_state": {"method": "r²SCAN", "program": "our DFT code", "energy_above_hull_meV_per_atom": 0, "magnetic_order_without_4f_moments": "none"}, "notes_on_the_results": {"notes": ["VASP then ran HSE06 on three of the defect's structures and on the perfect cell, with the atoms held. Those are the states that were stable in r²SCAN or might become so, and the hybrid hasn't tested any other charge. The valence-band top is the perfect cell's highest level, moved by r²SCAN's step from its k-point to the true top, and the gap of 5.5 eV is HSE06's by our DFT code. The 4f electrons of Dy are held in the core, so any band edge, level or trapping that they would bring is left out.", "As the Fermi level rises through the gap, the defect's charge goes from +1 to 0. (+1/0) lies 3.98 eV above the valence-band top and 1.48 eV below the conduction-band bottom. No negative state was found to be stable in the gap (though the crossing (0/−1) lies only 0.17 eV inside the conduction band).", "Counting from the valence-band top, the study from r²SCAN's energies, in the same gap, has (+1/0) at 4.12 eV; (0/−1) at 5.45 eV.", "At a charge of +1, it has 1 Nb at 2.07 Å and 2 Dy at 2.36 to 2.47 Å, where O had 1 Nb at 1.87 Å and 2 Dy at 2.33 to 2.37 Å. At a charge of 0, with one unpaired electron and 91% of the atoms' spin on one Nb, it has 1 Nb at 2.14 Å and 2 Dy at 2.34 to 2.39 Å, where O had 1 Nb at 1.87 Å and 2 Dy at 2.33 to 2.37 Å.", "Another form of this crystal is 3 meV per atom lower, so this one may be unstable to a distortion that this supercell can't hold."], "on_the_method": {"known_error": "Twenty donors' levels were 0.13 eV from measured ones on average, but the eight deeper than 0.1 eV were 0.3 off and the worst 1.2."}}, "run_times": {"this_property": ["Our DFT code, r²SCAN single point (12 atoms, 75 k-points): 5 s on 4 vCPUs (Intel Xeon).", "Our DFT code, HSE06 single point with band energies (12 atoms, 32 k-points, bands at 3 k-points): 28 s on 16 vCPUs (AMD EPYC).", "Our DFT code, r²SCAN single point with band energies (12 atoms, 128 k-points, bands at 4 k-points): 5 s on 4 vCPUs (Intel Xeon).", "Our DFT code, r²SCAN DFPT Γ-point phonons, permittivity and Born charges with their ground state (12 atoms, 75 k-points): 5.8 min on 4 vCPUs (Intel Xeon 6975P-C).", "pydefect, finite-size charge corrections, 12 runs: 2 to 3 s each on 4 vCPUs (AMD EPYC), summing to 26 s.", "Its runs, timed or not, include those on the perfect crystal, and the semilocal search for the defect's structures."]}}